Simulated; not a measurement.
{"formula": "Na2TiGeO5", "space_group": "P4/nmm", "property": "elastic stiffness", "method": {"name": "r²SCAN, from the stresses under strains of about 1% with the atoms relaxed, at 0 K", "program": "dft", "known_error": "In our tests of r²SCAN on semiconductors and insulators without moments, the bulk modulus was typically 6% from the measured one (167 crystals), and the shear modulus 4%, mostly too high (57)."}, "notes": ["The constants are the independent ones, in Voigt's notation, with x along a and y in the plane of a and b.", "The first three moduli are a polycrystal's, as Hill's means of Reuss's and Voigt's bounds, and they give the sound speeds and the Debye temperature. The hydrostatic bulk modulus is a single crystal's, in the limit of zero pressure. The minimum conductivity is Cahill's estimate of what vibrations alone would carry in the same solid fully disordered, at high temperature, and isn't the crystal's.", "An elastically stable crystal can still have unstable vibrations.", "The remaining notes are on the crystal's structure and ground state.", "In a wide-gap oxide of Ti, V, Nb, Ta, Mo or W, the gap in r²SCAN is typically 0 to 15% below the measured edge of absorption, by our tests."], "structure": {"origin_choice": 2, "cell": {"a": 6.643, "c": 5.139}, "sites": [["Na", "4d", 0, 0, 0], ["Ti", "2c", 0.25, 0.25, 0.4272], ["Ge", "2b", 0.75, 0.25, 0.5], ["O", "2c", 0.25, 0.25, 0.7591], ["O", "8i", 0.25, 0.534, 0.3047]], "relaxed_in": "r²SCAN", "starting_structure": "a measured one from the Crystallography Open Database"}, "values": {"bulk_modulus_GPa": 93.8, "shear_modulus_GPa": 48.5, "young_modulus_GPa": 124, "poisson_ratio": 0.28, "elastically_stable": true, "elastic_constants_GPa": {"C11": 184, "C12": 72.8, "C13": 62.2, "C33": 112, "C44": 51.2, "C66": 50.0}, "density_g_per_cm3": 3.61, "hydrostatic_bulk_modulus_GPa": 90.6, "bulk_modulus_bounds_GPa": [90.6, 97.1], "shear_modulus_bounds_GPa": [47.7, 49.3], "universal_anisotropy_index": 0.24, "bulk_over_shear_modulus": 1.94, "young_moduli_along_x_y_z_GPa": [139, 139, 81.8], "linear_compressibilities_along_x_y_z_per_TPa": [2.37, 2.37, 6.29], "longitudinal_sound_speed_km_per_s": 6.62, "transverse_sound_speed_km_per_s": 3.66, "mean_sound_speed_km_per_s": 4.08, "debye_temperature_K": 522, "minimum_lattice_thermal_conductivity_W_per_m_K": 1.4}, "measured": ["Measured: density 3.56 g/cm³ (single crystal, X-ray density, X-ray diffraction)."], "ground_state": {"method": "r²SCAN", "program": "dft", "energy_above_hull_meV_per_atom": 0, "magnetic_order": "none"}, "run_times": {"this_property": ["r²SCAN relaxation in a fixed cell for the elastic constants, 5 runs (18 atoms, 72 k-points): from 10 s (3 steps) to 69 s (6 steps) on 4 vCPUs, summing to 2.5 min."]}}